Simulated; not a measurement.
{"formula": "Y3ScZn8", "space_group": "R3m", "property": "Bader charges", "method": {"name": "r²SCAN, with Bader's analysis of the density", "program": "our DFT code", "known_error": "In our tests on over 100 crystals, our DFT code's and VASP's mean charges of an element differed by 0.01 e in the median, and by about 0.3 e at most, in perchlorates, where our DFT code's match a calculation with all the electrons."}, "notes": ["Sites are numbered by element in the order of the structure's list, and are given only where an element's atoms differ by 0.05 e or more.", "A Bader charge is not an oxidation state: in a salt it's usually smaller, and in an alloy it also counts how the atoms share the space.", "Our own script averages the atoms' charges, and gives any maximum of the density on a bond between two like atoms of a non-metal or metalloid to those atoms.", "Electrons between the atoms, as in an electride, count as an atom's unless the density has a maximum there."], "values": {"mean_charges_e": {"Y": 1.46, "Sc": 1.4, "Zn": -0.72}, "charges_of_unlike_sites_e": {"Zn1": -0.69, "Zn2": -0.76, "Zn3": -0.72, "Zn4": -0.72}, "mean_basin_volumes_Å3": {"Y": 16.7, "Sc": 13.3, "Zn": 19.5}}, "structure": {"cell": {"a": 5.372, "c": 26.313}, "sites": [["Y", "3a", 0, 0, 0], ["Y", "3a", 0, 0, 0.1258], ["Y", "3a", 0, 0, 0.5048], ["Sc", "3a", 0, 0, 0.6287], ["Zn", "3a", 0, 0, 0.3144], ["Zn", "3a", 0, 0, 0.8147], ["Zn", "9b", 0.1665, 0.8335, 0.8991], ["Zn", "9b", 0.1677, 0.8323, 0.3967]], "relaxed_in": "r²SCAN", "starting_structure": "a calculated one from the Alexandria database"}, "ground_state": {"method": "r²SCAN", "program": "our DFT code", "energy_above_hull_meV_per_atom": 71, "magnetic_order": "none"}, "run_times": {"this_property": ["Our DFT code, r²SCAN single point with Bader charges (12 atoms, 500 k-points): 42 s on 4 vCPUs (AMD EPYC)."]}}